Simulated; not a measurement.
{"formula": "FeCO3", "space_group": "R-3c", "property": "the elastic constants, and the bulk, shear and Young's moduli, in HSE06+D3", "method": {"name": "small strains in HSE06, starting from the crystal as relaxed in HSE06+D3", "program": "dft", "run_in": "HSE06+D3", "as_run": ["The DFT code strained the relaxed crystal in HSE06+D3. Its stresses aren't corrected for its coarse k-mesh, since we make no such correction for a magnetic insulator."], "by_quantity": ["bulk modulus: HSE06+D3, Hill's mean"], "in_general": "The crystal is relaxed in HSE06, with D3 dispersion if its ground state is in HSE06+D3 or has layers, chains or molecules, and strained slightly along each independent direction, in its magnetic order. Each cell's atoms are relaxed on a coarse k-mesh, and r²SCAN's change of stress on a fine one corrects for that, except in magnetic, correlated or nearly gapless insulators. The moduli are Hill's means at 0 K. The DFT code relaxes the crystal and each strained cell's atoms, and gives the stresses. Our own scripts combine them and fit the constants."}, "notes": ["The DFT code strained the relaxed crystal in HSE06+D3. Its stresses aren't corrected for its coarse k-mesh, since we make no such correction for a magnetic insulator."], "caution": "Some of these results are doubtful; see the notes after them.", "values": {"bulk_modulus_in_HSE06+D3_in_GPa": 127, "shear_modulus_in_HSE06+D3_in_GPa": 48, "Young's_modulus_in_HSE06+D3_in_GPa": 127}, "structure": {"cell": {"a": 4.67, "c": 15.253}, "sites": [["Fe", "6b", 0, 0, 0], ["C", "6a", 0, 0, 0.25], ["O", "18e", 0.2736, 0, 0.25]], "relaxed_in": "HSE06+D3", "starting_structure": "a measured one from the Crystallography Open Database"}, "notes_on_the_results": {"notes": ["Elastic constants in GPa (atoms relaxed under strains of about 1%, x along a and y in the plane of a and b, averaged over magnetic domains): C₁₁ = 235, C₁₂ = 124, C₁₃ = 83.2, C₃₃ = 148, C₄₄ = 41.8, C₁₄ = 10.9.", "A polycrystal, by Hill's mean: bulk modulus 127 GPa, shear modulus 47.8 GPa, Young's modulus 127 GPa, Poisson's ratio 0.33."], "on_the_method": {"caveats": ["D3's coefficients change steeply with this crystal's size, which may have given it a false cell, energy, modulus or magnetic order."]}}, "run_times": {"this_calculation": ["HSE06+D3 relaxation in a fixed cell for the elastic constants, with its SCF unconverged (20 atoms, 36 k-points, spin-polarised): 40 s on 16 vCPUs (AMD EPYC).", "HSE06+D3 relaxation in a fixed cell for the elastic constants, 9 runs (20 atoms, 36 k-points, spin-polarised): from 9.1 min (3 steps) to 49 min (7 steps) on 16 vCPUs (AMD EPYC), summing to 4.4 h.", "Together these used 71 vCPU-hours."]}}